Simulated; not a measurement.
{"formula": "TiPdSb", "space_group": "F-43m", "property": "Bader charges", "method": {"name": "r²SCAN, with Bader's analysis of the density", "program": "our DFT code", "known_error": "In our tests on over 100 crystals, our DFT code's and VASP's mean charges of an element differed by 0.01 e in the median, and by about 0.3 e at most, in perchlorates, where our DFT code's match a calculation with all the electrons."}, "notes": ["A Bader charge is not an oxidation state: in a salt it's usually smaller, and in an alloy it also counts how the atoms share the space.", "Our own script averages the atoms' charges, and gives any maximum of the density on a bond between two like atoms of a non-metal or metalloid to those atoms.", "Electrons between the atoms, as in an electride, count as an atom's unless the density has a maximum there.", "The values leave out spin–orbit coupling.", "The remaining notes are on the crystal's structure and ground state.", "r²SCAN can give a metal moments that are too large, or that the real one lacks, and can choose the wrong order."], "caution": "The crystal's structure or ground state is in some doubt; see the notes after the results.", "values": {"mean_charges_e": {"Ti": 1.41, "Pd": -1.09, "Sb": -0.32}, "mean_basin_volumes_Å3": {"Ti": 12.2, "Pd": 21.2, "Sb": 26.9}}, "structure": {"cell": {"a": 6.226}, "sites": [["Ti", "4a", 0, 0, 0], ["Pd", "4c", 0.25, 0.25, 0.25], ["Sb", "4b", 0.5, 0.5, 0.5]], "relaxed_in": "r²SCAN", "starting_structure": "a calculated one from the Alexandria database"}, "ground_state": {"method": "r²SCAN", "program": "our DFT code", "energy_above_hull_meV_per_atom": 82, "magnetic_order": "antiferromagnetic", "kind_of_order_is_decided_in_this_method": false}, "notes_on_the_results": {"notes": ["The remaining notes are on the crystal's structure and ground state.", "Another structure of this formula, one built by analogy with a form of ZrPdSb, in space group Pnma, lies 8 meV per atom below the crystal.", "The magnetic order is undecided, since the lowest states are too close to rank with confidence.", "In its magnetic order, a distortion strains the crystal by up to 1.0% and shifts atoms by up to 0.01 Å, which is averaged out in the structure that is given."]}, "run_times": {"this_property": ["Our DFT code, r²SCAN single point with Bader charges (6 atoms, 2,048 k-points, spin-polarised): 51 s on 16 vCPUs (Intel Xeon)."]}}